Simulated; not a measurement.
{"formula": "Ca2AuGa2", "space_group": "C2/m", "property": "orbital make-up of the electronic states", "method": {"name": "r²SCAN, with Löwdin's projections of the states", "program": "our DFT code", "known_error": "In our tests on 61 crystals, our DFT code and VASP agreed within 0.05 eV on a centre and 1 point on a share nine times in ten, but another choice of orbitals often changes a share by 10 to 60% of itself, and typically moves a centre by 0.1 eV, or by 0.3 for an early metal's d and 0.7 for a metal's p."}, "notes": ["Our DFT code projects the states on free atoms' orbitals, made orthogonal by Löwdin's method, and our own script averages over energy, so counts and shares are approximate.", "A shell's centre is the mean energy of the middle 80% of its filled states, over all its element's atoms, and its marks are the means around their 10% and 90% points. Its count includes its share of the bonds, so a formally empty shell has one too.", "Energies are from the Fermi level, and states are counted down to −12 eV, or −17 for Ga 4s and Ga 4p. A shell may have gaps between its marks, so its centre is a mean and needn't be a level. Weight in a distant band can pull a mark far out, and the centre too.", "Densities of states are of both spins, and are converged to about 5%, except beside narrow peaks and in dips. Those at the Fermi level are averaged over about 0.1 eV, so beside a steep edge they take in its tail.", "The rest of the states lies in shells that aren't named, such as most elements' outer s, or in no orbital, as between the atoms. Most metals' empty p shells aren't projected on, so their neighbours' counts and shares take in part of that weight.", "The empty d shell of Ca is projected on for the shares, and not for the counts.", "The d shell of Ca is wide enough to take in part of the neighbours' states, so its weight at the Fermi level can be too high.", "These states are calculated without spin–orbit coupling, which would split Au 5d."], "values": {"filled_shells": {"Au 5d": {"electrons_per_atom": 9.6, "centre_eV": -4.93, "lower_mark_eV": -5.8, "upper_mark_eV": -4.0}, "Ga 4s": {"electrons_per_atom": 1.5, "centre_eV": -6.12, "lower_mark_eV": -8.2, "upper_mark_eV": -2.1}, "Ga 4p": {"electrons_per_atom": 2.8, "centre_eV": -2.03, "lower_mark_eV": -5.8, "upper_mark_eV": -0.3}}, "states_at_the_fermi_level_per_eV_per_atom": 0.58, "mean_states_per_eV_per_atom_in_ranges_from_the_fermi_level": {"−1.5 to 0 eV": 0.53, "−0.3 to 0 eV": 0.61, "0 to 0.3 eV": 0.54, "0 to 1.5 eV": 0.39}, "shares_at_the_fermi_level_percent": {"Ga 4p": 56, "Ca 3d": 30, "Au 5d": 3, "Ga 4s": 2, "the rest": 9}, "states_at_the_fermi_level_per_eV_per_atom_of_its_element": {"Ca 3d": 0.43, "Au 5d": 0.095, "Ga 4s": 0.03, "Ga 4p": 0.81}}, "structure": {"cell": {"a": 10.651, "b": 4.523, "c": 10.933, "beta": 117.99}, "sites": [["Ca", "4i", 0.0136, 0, 0.331], ["Ca", "4i", 0.1941, 0, 0.1127], ["Au", "4i", 0.2731, 0, 0.6566], ["Ga", "4i", 0.3582, 0, 0.4418], ["Ga", "4i", 0.4865, 0, 0.1094]], "relaxed_in": "r²SCAN", "starting_structure": "a calculated one from the Alexandria database"}, "ground_state": {"method": "r²SCAN", "program": "our DFT code", "energy_above_hull_meV_per_atom": 46, "magnetic_order": "none"}, "notes_on_the_results": {"notes": ["Within 1.5 eV of the Fermi level the density of states, per eV and atom and averaged over about 0.1 eV, is highest (0.65) at the upper end of that range. Within 1.5 eV of the Fermi level it is lowest (0.25) at +1.20 eV."]}, "run_times": {"this_property": ["Our DFT code, r²SCAN single point with density of states, 2 runs (10 atoms, 9×9×9 k-mesh, 16×16×16 k-mesh for the density of states): 1.7 to 1.9 min each on 16 vCPUs (AMD EPYC).", "Of these, the runs added for the analysis of the shells (methods run: r²SCAN) used 31 vCPU-minutes.", "Of these, the runs added for the analysis of the Fermi level (methods run: r²SCAN) used 27 vCPU-minutes.", "A calculation may also rest on runs that weren't added for it."]}}